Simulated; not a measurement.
{"formula": "Al4SbAs3", "space_group": "P-43m", "property": "point defect", "of": {"defect": "interstitial Sb"}, "method": {"name": "HSE06 supercell at one k-point, with the atoms held where r²SCAN+rVV10 left them after a search in PBEsol, and corrected for its size", "program": "VASP 6.6.1, with our DFT code for the band gap and the permittivities, and pydefect 0.10.1 for the correction", "known_error": "This sort of defect wasn't checked systematically, but donors' levels deeper than 0.1 eV were 0.3 eV from measured ones on average, and anion vacancies' 0.5 eV."}, "notes": ["Charges from +3 to −3 were calculated, in a supercell of 48 atoms whose images lie 10.0 Å apart. There, at one mean-value k-point, away from Γ, VASP relaxed 34 defect structures with PBEsol, and then, with r²SCAN+rVV10, the best at each charge that the defect held. A relaxation stops, often at its first step in the second functional, once it is predicted to gain under 4 meV more in the first or 8 meV in the second, and that gain is counted. One that runs out of steps may have up to 50 meV left. The size correction (after Kumagai and Oba) uses a static permittivity of 10.7.", "The remaining notes are on the crystal's structure and ground state.", "Without spin–orbit coupling, a narrow gap in r²SCAN+rVV10 of a compound of Sb, Te, Hg or Tl can be too wide as well as too narrow.", "With spin–orbit coupling a gap in r²SCAN+rVV10 is usually too narrow, so it needn't be nearer the real one than the gap without."], "caution": "Some of these results are doubtful; see the notes after them.", "values": {"host_band_gap_eV": 1.36, "stable_charges": [3, 1, -1], "further_charges_may_be_stable": true, "transition_levels": [{"charges": "+3/+1", "above_valence_band_eV": 0.19, "below_conduction_band_eV": 1.17}, {"charges": "+1/-1", "above_valence_band_eV": 1.13, "below_conduction_band_eV": 0.23}]}, "structure": {"cell": {"a": 5.79}, "sites": [["Al", "4e", 0.2591, 0.2591, 0.2591], ["Sb", "1a", 0, 0, 0], ["As", "3c", 0, 0.5, 0.5]], "relaxed_in": "r²SCAN+rVV10", "starting_structure": "an ordered model of a disordered alloy, made by putting other elements into a structure from the Materials Project or the Crystallography Open Database and relaxing it with the learned potential PET-OMat"}, "ground_state": {"method": "r²SCAN+rVV10", "program": "our DFT code", "energy_above_hull_meV_per_atom": 30, "magnetic_order": "none"}, "repeats": [{"of": "the study of a defect in HSE06", "report": ["Our DFT code repeated one HSE06 run for each charge that counts, on the structure that was picked from VASP's runs, with its own PAW files. Counting from the valence-band top, it has (+3/+1) at 0.16 eV (0.19 eV); (+1/−1) at 1.12 eV (1.13 eV). VASP's values are in brackets. The gap, the step from the supercell's k-point to the true valence-band top and the permittivity weren't repeated. Our DFT code's orbitals weren't examined, so VASP's runs decide which states count."], "run_times": {"this_calculation": ["Our DFT code, HSE06 single point, 6 runs (1 k-point): from 37 s (48 atoms) to 98 s (49 atoms, spin-polarised) on 16 vCPUs (AMD EPYC), summing to 5.9 min.", "pydefect, finite-size charge corrections, 4 runs: 2 s each on 4 vCPUs, summing to 8 s.", "Our DFT code, r²SCAN+rVV10 single point with band energies (8 atoms, 5×5×5 k-mesh, bands at 26 k-points): 10 s on 4 vCPUs (AMD EPYC).", "Together these used 96 vCPU-minutes."]}}], "notes_on_the_results": {"notes": ["VASP then ran HSE06 on five of the defect's structures and on the perfect cell, with the atoms held. Those are the states that were stable in r²SCAN or might become so, and the hybrid hasn't tested any other charge. The valence-band top is the perfect cell's highest level, moved by r²SCAN's step from its k-point to the true top, and the gap of 1.4 eV is HSE06's by our DFT code. These values leave out spin–orbit coupling, which narrows the ground state's gap by 0.14 eV.", "As the Fermi level rises through the gap, the defect's charge goes from +3 to +1, then −1. (+3/+1) lies 0.19 eV above the valence-band top and 1.17 eV below the conduction-band bottom. It takes more than one electron at once, but there the charge +2 lies 0.07 eV higher, so near that a negative U isn't shown. (+1/−1) lies 1.13 eV above the valence-band top and 0.23 eV below the conduction-band bottom. It takes more than one electron at once, but there the charge 0 lies 0.08 eV higher, so near that a negative U isn't shown.", "Counting from the valence-band top, the study from r²SCAN+rVV10's energies, in the same gap, has (+3/+1) at 0.20 eV; (+1/−1) at 1.06 eV.", "At a charge of −1, it has 1 As at 2.57 Å and 3 Al at 2.60 to 2.71 Å, and one As atom has moved 2.1 Å away from it. At a charge of +1, it has 2 Al at 2.51 to 2.88 Å, 1 As at 2.55 Å and 1 Sb at 2.88 Å, and one Al atom has moved 1.1 Å away from it. At a charge of +3, it has 4 Al at 2.81 Å, 4 As at 2.89 to 2.94 Å and 2 Sb at 3.01 Å.", "That near the valence-band top, and at so high a charge, (+3/+1) may not lie in the gap at all, given the error of the correction for the cell's size.", "Only its likeliest places were calculated, so a lower one may have been missed. At a charge of −1 it has pushed one As so far that it may have taken that atom's site, and left that atom as the interstitial. The two may then cost less apart. Only the nearest neighbours are listed, so longer bonds may be left out."]}, "run_times": {"this_property": ["Our DFT code, r²SCAN single point, 2 runs (8 atoms): 7 s (54 k-points) and 8 s (256 k-points) on 4 vCPUs (AMD EPYC).", "Our DFT code, r²SCAN single point with band energies, 3 runs (8 atoms): from 5 s (54 k-points, bands at 2 k-points) to 8 s (54 k-points, bands at 19 k-points) on 4 vCPUs (AMD EPYC), summing to 19 s.", "Our DFT code, HSE06 single point with band energies (8 atoms, 5×5×5 k-mesh, bands at 1 k-point): 29 s on 16 vCPUs (AMD EPYC).", "Our DFT code, r²SCAN DFPT Γ-point phonons, permittivity and Born charges with their ground state (8 atoms, 108 k-points, 500-point k-mesh for the density and further k-points of its own for the field's response): 20 s on 16 vCPUs (AMD EPYC).", "pydefect, finite-size charge corrections, 43 runs: 2 to 4 s each on 4 vCPUs, summing to 94 s.", "Its runs, timed or not, include those on the perfect crystal, and the semilocal search for the defect's structures."]}}